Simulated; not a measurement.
{"formula": "Hf4InSnB2", "space_group": "P-6m2", "property": "electric field gradients and quadrupole couplings", "method": {"name": "r²SCAN", "program": "dft", "known_error": "In our tests on 74 crystals, 83 quadrupole couplings of various elements lay typically 10% from the measured ones, and within 25% four times in five, though small ones can be far off."}, "notes": ["The gradients are for atoms at rest. Vzz is the tensor's principal value of largest size. A coupling is the size of eQVzz/h, for the isotope's tabulated quadrupole moment Q (Stone, IAEA, INDC(NDS)-0833, 2021). A site's number counts its element's sites in the structure's order.", "Spin–orbit coupling is left out, which can move the gradients at and beside Hf, In and Sn. In our tests it moved some heavy elements' by next to nothing, and Bi's in Bi₂Se₃ by over half."], "caution": "Some of these results are doubtful; see the notes after them.", "values": {"sites": {"Hf1": {"Vzz_1e21_V_per_m2": 9.11, "asymmetry": 0.0, "isotope": "177Hf", "quadrupole_coupling_size_MHz": 742, "highest_NQR_line_MHz": 159}, "Hf2": {"Vzz_1e21_V_per_m2": 10.5, "asymmetry": 0.0, "isotope": "177Hf", "quadrupole_coupling_size_MHz": 858, "highest_NQR_line_MHz": 184}, "In": {"Vzz_1e21_V_per_m2": -28.2, "asymmetry": 0.0, "Vzz_axis": "along c", "isotope": "115In", "quadrupole_coupling_size_MHz": 527, "highest_NQR_line_MHz": 87.8}, "Sn": {"Vzz_1e21_V_per_m2": -32.9, "asymmetry": 0.0}, "B": {"Vzz_1e21_V_per_m2": 0.2, "asymmetry": 0.0, "isotope": "11B", "quadrupole_coupling_size_MHz": 0.196, "highest_NQR_line_MHz": 0.098}}}, "structure": {"cell": {"a": 3.423, "c": 14.832}, "sites": [["Hf", "2g", 0, 0, 0.3386], ["Hf", "2h", "1/3", "2/3", 0.1687], ["In", "1a", 0, 0, 0], ["Sn", "1d", "1/3", "2/3", 0.5], ["B", "2i", "2/3", "1/3", 0.2537]], "relaxed_in": "r²SCAN", "starting_structure": "a calculated one from the Open Quantum Materials Database"}, "ground_state": {"method": "r²SCAN", "program": "dft", "energy_above_hull_meV_per_atom": 69, "magnetic_order": "none"}, "notes_on_the_results": {"notes": ["By Löwdin's projections, In's p orbital along the axis of Vzz holds 1.06 electrons, and the two across it 0.62 each on average. These counts move charge from anions to cations, so they compare only between sites with like neighbours, and to about 0.03 electron. In our tests such counts followed large changes of a gradient, but not always those of about 10%.", "At Hf1, Hf2, Sn and B, a coarser mesh of k-points may change the gradient by up to a quarter, or by 0.04 × 10²¹ V/m² where it is small."]}, "run_times": {"this_property": ["r²SCAN single point with electric field gradients (8 atoms, 3,456 k-points): 25 s on 16 vCPUs (AMD EPYC).", "r²SCAN single point with electric field gradients (8 atoms, 1,805 k-points): 52 s on 4 vCPUs (AMD EPYC).", "r²SCAN single point (8 atoms, 900 k-points): 47 s on 4 vCPUs (AMD EPYC).", "Together these used 13 vCPU-minutes."]}}